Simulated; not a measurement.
{"formula": "ZnRu2O6", "space_group": "P4_2/mnm", "property": "band gap", "method": {"name": "HSE06, without phonons or spin–orbit coupling", "program": "dft", "known_error": "In our one test on a magnet of a 4d or 5d metal HSE06's gap was about 2 eV wider than the measured one, and in 44 magnetic insulators of 3d metals it missed by 0.7 eV on average."}, "notes": ["The remaining notes are on the crystal's structure and ground state.", "r²SCAN can choose the wrong magnetic order, or give one to a crystal that really has none."], "caution": "Some of these results are doubtful; see the notes after them.", "structure": {"cell": {"a": 4.592, "c": 9.074}, "sites": [["Zn", "2a", 0, 0, 0], ["Ru", "4e", 0, 0, 0.3296], ["O", "4f", 0.3165, 0.3165, 0], ["O", "8j", 0.2983, 0.2983, 0.3247]], "relaxed_in": "r²SCAN", "starting_structure": "a guess, made by putting other elements into another crystal's structure, and relaxing or resizing it with learned potentials"}, "values": {"band_gap_eV": 1.42, "gap_type": "direct", "valence_top_at": "A", "conduction_bottom_at": "A", "least_direct_gap_eV": 1.42}, "ground_state": {"method": "r²SCAN", "program": "dft", "energy_above_hull_meV_per_atom": 0, "band_gap_eV": 0.29, "magnetic_order": "antiferromagnetic"}, "notes_on_the_results": {"notes": ["HSE06 can hold up moments and open a false gap in a compound of a 4d or 5d metal that is really a metal, as many ruthenates and molybdates are.", "The remaining notes are on the crystal's structure and ground state.", "The ground state leaves out spin–orbit coupling, which is strong on Ru, and can change or remove the moments, and with them the order and any gap."]}, "run_times": {"this_property": ["HSE06 single point with band energies (18 atoms, 75 k-points, bands at 8 k-points, spin-polarised): 59 s on 16 vCPUs (AMD EPYC)."]}}